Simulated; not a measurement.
{"formula": "Li3TbEr2Se6", "space_group": "C2/m", "property": "relaxed structure and formation energy", "method": {"name": "r²SCAN", "program": "our DFT code", "known_error": "On compounds of trivalent lanthanides with 4f in the core in our tests, it missed measured volumes by 1.5% and five formation enthalpies by 0.1 eV per atom on average. Its competing phases and elements may have used any of our builds. Put on one zero, their energies agreed within 0.13 meV per atom in nine of ten, but about one magnetic run in fifty ended in another state."}, "notes": ["A learned potential took the relaxation's first steps, and DFT finished it. No distortion of lower symmetry was looked for, except any that an order of spins or orbitals brings, so the crystal may be unstable against one.", "The hull is built from a list of measured and predicted phases of these elements, in the same method. Most of those were relaxed by a learned potential and then loosely by DFT, which in a few left the potential's cell as it was.", "A label such as Li1 counts that element's sites, in the structure's order.", "The formation energy is relative to bcc Li, hcp Tb (taken without spin, though weak 5d moments would lower that metal by about 20 meV per atom in r²SCAN with 4f frozen), hcp Er (taken without spin, though weak 5d moments would lower that metal by about 20 meV per atom in r²SCAN with 4f frozen) and trigonal Se.", "Our list of phases has no other structure of this formula, so none was compared.", "Tb and Er are calculated as trivalent, with their 4f electrons held in the core, so those moments and levels are left out. Their PAW files are pslibrary's, regenerated with an added f projector that was set by agreement with VASP.", "Holding 4f in the core leaves false steps in formation energy from one lanthanide to the next. The energy above the hull mostly cancels these steps. A frozen 4f shell overstates the lanthanides' contraction. In our r²SCAN tests against measured cells, insulators' volumes were typically 2% too large with Pr or Nd and 1 to 2% too small with Dy to Tm, against 0.5% too large with Y, La or Lu.", "The gap in r²SCAN is typically 20 to 30% too narrow, by our tests."], "values": {"formation_energy_eV_per_atom": -1.961, "energy_above_hull_meV_per_atom": 0, "band_gap_eV": 2.0, "gap_is_direct": false, "least_direct_gap_eV": 2.56, "density_g_per_cm3": 5.98, "volume_Å3_per_atom": 22.87, "magnetic_order_without_4f_moments": "none", "dimensions_of_bonding": 3, "is_polar": false, "nearest_neighbours_Å": {"Li–Se": 2.81, "Er–Se": 2.83, "Tb–Se": 2.86}, "neighbours": {"Li1": "6 Se (2 at 2.82 and 4 at 2.85 Å) [LiSe₆ octahedron]", "Li2": "6 Se (2 at 2.81 and 4 at 2.85 Å) [LiSe₆ octahedron]", "Tb": "6 Se at 2.86 Å [TbSe₆ octahedron]", "Er": "6 Se at 2.83 Å [ErSe₆ octahedron]", "Se1": "3 Li (1 at 2.82 and 2 at 2.85 Å), 2 Er at 2.83 Å and 1 Tb at 2.86 Å", "Se2": "3 Li (1 at 2.81 and 2 at 2.85 Å), 2 Er at 2.83 Å and 1 Tb at 2.86 Å"}, "shortest_distances_of_other_pairs_Å": {"Li–Er": 3.99, "Li–Tb": 3.99}, "lowest_mixture_of_other_formulas": [{"formula": "LiErSe2", "space_group": "R-3m", "share_of_atoms": 0.667, "formation_energy_eV_per_atom": -1.961, "structure_is_from": "the Materials Project"}, {"formula": "LiTbSe2", "space_group": "R-3m", "share_of_atoms": 0.333, "formation_energy_eV_per_atom": -1.961, "structure_is_from": "the Materials Project"}], "energy_above_that_mixture_meV_per_atom": 0}, "structure": {"cell": {"a": 6.992, "b": 12.112, "c": 6.888, "beta": 109.78}, "sites": [["Li", "2a", 0, 0, 0], ["Li", "4g", 0, 0.3327, 0], ["Tb", "2d", 0, 0.5, 0.5], ["Er", "4h", 0, 0.1666, 0.5], ["Se", "4i", 0.2468, 0, 0.7508], ["Se", "8j", 0.2482, 0.1684, 0.2499]], "relaxed_in": "r²SCAN", "before_relaxation": {"source": "a calculated one from the Alexandria database", "space_group": "C2/m", "cell": {"a": 7.022, "b": 12.162, "c": 6.902, "beta": 109.83}, "sites": [["Li", "2a", 0, 0, 0], ["Li", "4g", 0, 0.333, 0], ["Tb", "2d", 0, 0.5, 0.5], ["Er", "4h", 0, 0.1667, 0.5], ["Se", "4i", 0.2478, 0, 0.7527], ["Se", "8j", 0.2477, 0.1682, 0.2479]]}}, "notes_on_the_results": {"notes": ["Through its 6 Se, each Li shares edges with 6 Li, 2 Tb and 4 Er, and corners with 2 Tb and 4 Er. Through its 6 Se, Tb shares edges with 6 Li and 6 Er, and corners with 6 Li. Through its 6 Se, Er shares edges with 6 Li, 3 Tb and 3 Er, and corners with 6 Li.", "No moments survive from a start with parallel spins.", "The band gap is indirect, from a point near k = (0.06, 0.08, −0.01) to the zone-boundary point k = (0.5, 0.5, −0.5). The least direct gap lies at a point near k = (0.01, 0.75, 0). Here k is in the reciprocal axes of the conventional cell."]}, "run_times": {"relaxation_and_ground_state": ["The learned potential PET-OMat, first guess at the structure, which DFT may not use (12 atoms): 11 s on 4 vCPUs (Intel Xeon).", "Our DFT code, r²SCAN single point, 2 runs (12 atoms): 24 s (36 k-points, spin-polarised) and 29 s (135 k-points) on 4 vCPUs (Intel Xeon).", "Our DFT code, r²SCAN relaxation (12 atoms, 36 k-points, 5 steps): 31 s on 4 vCPUs (Intel Xeon).", "Our DFT code, r²SCAN single point with band energies (12 atoms, 36 k-points, bands at 65 k-points): 20 s on 16 vCPUs (Intel Xeon).", "Our DFT code, r²SCAN single point with band energies, 2 runs (12 atoms, 36 k-points): 16 s (bands at 15 k-points) and 34 s (bands at 32 k-points) on 4 vCPUs (Intel Xeon).", "Together these used 15 vCPU-minutes."]}}